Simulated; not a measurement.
{"formula": "Zr3SiC", "space_group": "Cmcm", "property": "vacancy", "of": {"defect": "Zr vacancy", "site": ["Zr", "8f", 0, 0.3689, 0.0512], "charge": 0}, "method": {"name": "r²SCAN supercell, relaxed in a fixed cell", "program": "dft", "known_error": "In 25 pure metals the vacancy's energy was 0.3 eV from the measured one on average and up to 1.1 eV off; no alloy or metallic compound was checked, and of magnetic compounds only two oxides, whose O vacancies were 0.3 and 0.9 eV too high."}, "notes": ["It is in a supercell of 60 atoms that repeats every 10.5 Å.", "In the compound the chemical potential of Zr is at most its element's, and wherever it is lower, the vacancy costs less by as much.", "An element's sites are numbered in the order in which the structure lists them."], "caution": "Some of these results are doubtful; see the notes after them.", "values": {"formation_energy_with_its_atom_put_in_its_element_eV": 4.61, "the_same_with_no_atom_moved_eV": 5.03, "element_as": "ω-Zr (space group P6/mmm, lower in r²SCAN than its usual form)", "change_of_net_moment_muB": null}, "structure": {"cell": {"a": 3.491, "b": 11.212, "c": 8.821}, "sites": [["Zr", "4c", 0, 0.0583, 0.25], ["Zr", "8f", 0, 0.3689, 0.0512], ["Si", "4c", 0, 0.7489, 0.25], ["C", "4a", 0, 0, 0]], "relaxed_in": "r²SCAN", "starting_structure": "a calculated one from the Alexandria database"}, "ground_state": {"method": "r²SCAN", "program": "dft", "energy_above_hull_meV_per_atom": 29, "magnetic_order": "none"}, "notes_on_the_results": {"notes": ["Of the sites that DFT relaxed, the cheapest is Zr2.", "Relaxing moves the nearest atoms: 2 C by 0.14 Å outwards.", "A learned potential (PET-OMat) gave DFT its first guesses, and found no other low minimum by pushing the atoms around this vacancy. Also relaxed: Zr1, 0.39 eV higher (its largest move is Si's 0.11 Å). That comparison is only on the relaxation's coarser k-points.", "It came out with a moment of 0.7 μB, which isn't settled, since r²SCAN gives false moments to some non-magnetic metals."]}, "run_times": {"this_property": ["The learned potential PET-OMat, relaxations of a supercell with a vacancy (59 atoms, 2 defect positions): 31 s on 16 vCPUs (AMD EPYC).", "r²SCAN relaxation in a fixed cell, 5 runs (16 k-points): from 25 s (60 atoms, 4 steps) to 84 s (59 atoms, spin-polarised, 5 steps) on 16 vCPUs (AMD EPYC), summing to 4.2 min.", "r²SCAN single point, 8 runs: from 10 s (10 atoms, 864 k-points) to 5.9 min (59 atoms, 144 k-points, spin-polarised) on 16 vCPUs, summing to 14 min.", "r²SCAN single point (10 atoms, 96 k-points): 9 s on 4 vCPUs (AMD EPYC).", "Together these used 5.0 vCPU-hours.", "Its runs, timed or not, include those on the perfect crystal, but not any shared ones behind its element's energy."]}}